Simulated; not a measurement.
{"formula": "Pa2O3Br4", "space_group": "C2/m", "property": "relaxed structure and formation energy", "method": {"name": "r²SCAN+rVV10", "program": "dft", "known_error": "On compounds of Pa to Cm in our tests, with or without rVV10, it missed over 50 measured formation enthalpies by 0.07 to 0.08 eV per atom and 147 volumes by 2.2% on average. Its competing phases and elements may have used any of our builds. Put on one zero, their energies agreed within 0.13 meV per atom in nine of ten, but about one magnetic run in fifty ended in another state."}, "notes": ["The values with spin–orbit coupling rest on a further run, with no atom moved. All the others leave it out. With Pa to Cm we haven't tested the coupling's effect on the formation energy against measurement, and it can differ much between functionals and between programs.", "The hull is built from a list of measured and predicted phases of these elements, in the same method. Most of those were relaxed by a learned potential and then loosely by DFT, which in a few left the potential's cell as it was.", "In our tests the cohesive energies of Th to Cm missed by up to 1 eV per atom.", "A label such as O1 counts that element's sites, in the structure's order.", "The formation energy is relative to tetragonal Pa, O₂ molecules and solid Br₂.", "Our list of phases has no other structure of this formula, so none was compared.", "Few compounds of Pa have been made, so a missing competing phase is likelier than usual.", "Protactinium has no stable isotope, so this crystal is radioactive.", "Where empty 5f levels set the gap, that in r²SCAN+rVV10 can be far narrower than a hybrid functional's, and we haven't tested it against measurement.", "With spin–orbit coupling a gap in r²SCAN+rVV10 is usually too narrow, so it needn't be nearer the real one than the gap without."], "structure": {"cell": {"a": 13.964, "b": 4.014, "c": 7.705, "beta": 108.08}, "sites": [["Pa", "4i", 0.0826, 0, 0.8147], ["O", "2a", 0, 0, 0], ["O", "4i", 0.4381, 0, 0.2502], ["Br", "4i", 0.1166, 0, 0.4545], ["Br", "4i", 0.3023, 0, 0.8607]], "relaxed_in": "r²SCAN+rVV10", "before_relaxation": {"source": "a calculated one from the Alexandria database", "space_group": "P-1", "cell": {"a": 4.178, "b": 7.712, "c": 7.816, "alpha": 110.65, "beta": 94.11, "gamma": 90.47}, "sites": [["Pa", "2i", 0.0013, 0.1612, 0.8304], ["O", "1a", 0, 0, 0], ["O", "2i", 0.4992, 0.1517, 0.8196], ["Br", "2i", 0.0452, 0.1984, 0.4571], ["Br", "2i", 0.1675, 0.4523, 0.179]]}}, "values": {"formation_energy_eV_per_atom": -2.674, "energy_above_hull_meV_per_atom": 35, "cohesive_energy_eV_per_atom": 5.81, "band_gap_eV": 2.09, "gap_is_direct": false, "least_direct_gap_eV": 2.16, "density_g_per_cm3": 6.71, "volume_Å3_per_atom": 22.81, "magnetic_order": "none", "formation_energy_with_spin_orbit_eV_per_atom": -2.692, "band_gap_with_spin_orbit_eV": 1.86, "least_direct_gap_with_spin_orbit_eV": 1.86, "dimensions_of_bonding": 3, "is_polar": false, "nearest_neighbours_Å": {"Pa–O": 2.07, "Pa–Br": 2.91}, "neighbours": {"Pa": "3 O (2 at 2.07 and 1 at 2.10 Å) and 5 Br at 2.91 to 3.22 Å [distorted PaO₃Br₅ triangular dodecahedron]", "O1": "2 Pa at 2.10 Å (180° apart)", "O2": "2 Pa at 2.07 Å (152° apart)", "Br1": "2 Pa at 2.91 and 2.96 Å (106° apart)", "Br2": "3 Pa (1 at 2.98 and 2 at 3.22 Å)"}, "lowest_mixture_of_other_formulas": [{"formula": "PaOBr3", "space_group": "C2/m", "share_of_atoms": 0.556, "formation_energy_eV_per_atom": -2.273, "structure_is_from": "the Materials Project"}, {"formula": "PaO2Br", "space_group": "Cmcm", "share_of_atoms": 0.444, "formation_energy_eV_per_atom": -3.254, "structure_is_by_analogy": true}], "energy_above_that_mixture_meV_per_atom": 35}, "notes_on_the_results": {"notes": ["DFT reaches this structure both by itself and after a learned potential has taken the relaxation's first steps. No distortion of lower symmetry was looked for, except any that an order of spins or orbitals brings, so the crystal may be unstable against one.", "The crystal's relaxation began in space group P-1 with 9 atoms in the primitive cell, and ended within 0.03 Å of the higher symmetry of space group C2/m.", "Through its 3 O and 5 Br, Pa shares edges with 5 Pa, and a corner with 1 Pa.", "No moments survive from a start with parallel spins.", "The band gap is indirect, from a point near k = (0.02, 0.17, 0) to a point near k = (0.96, 0.34, 0). The least direct gap lies at a point near k = (0.02, 0.17, 0). Here k is in the reciprocal axes of the conventional cell."]}, "run_times": {"relaxation_and_ground_state": ["The learned potential PET-MAD, first guess at the structure, which DFT may not use (9 atoms): 18 s on 4 vCPUs (AMD EPYC).", "r²SCAN+rVV10 single point, 2 runs (9 atoms): 20 s (36 k-points) and 21 s (48 k-points, spin-polarised) on 4 vCPUs (Intel Xeon).", "r²SCAN+rVV10 single point (9 atoms, 48 k-points, spin-polarised): 4 s on 16 vCPUs (AMD EPYC).", "r²SCAN+rVV10 relaxation, 5 runs (9 atoms): from 8 s (48 k-points, 5 steps) to 25 s (48 k-points, 7 steps) on 16 vCPUs (Intel Xeon), summing to 69 s.", "r²SCAN+rVV10 single point with band energies (9 atoms, 48 k-points, bands at 186 k-points): 11 s on 16 vCPUs (Intel Xeon).", "r²SCAN+rVV10 single point with band energies, 2 runs (9 atoms, 48 k-points): 17 s (bands at 31 k-points) and 30 s (bands at 15 k-points) on 4 vCPUs (Intel Xeon).", "r²SCAN+rVV10+SOC single point with band energies, 2 runs (9 atoms, 36 k-points): 7 s (with a search for the band edges over many further k-points) and 16 s (bands at 15 k-points) on 16 vCPUs.", "Together these used 36 vCPU-minutes."]}}